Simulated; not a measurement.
{"formula": "PbInCl3", "space_group": "R-3", "property": "refractive index and optical absorption", "method": {"name": "r²SCAN with spin–orbit coupling, by independent particles, with the shift that would give HSE06's gap without the coupling, and without excitons, local fields or phonons", "program": "dft", "known_error": "In our tests it missed 15 measured gaps of compounds of Tl, Pb or Bi by 0.4 eV on average, mostly too low, and eight refractive indices were 4% too high."}, "notes": ["Each transition is smeared by 0.1 eV, which limits how well an onset is placed.", "If this is a halide perovskite, its gap with the coupling is far too narrow: in our tests by 0.5 eV with germanium, and in static cubic cells by 1.1 to 2.1 with tin and 1.5 with lead.", "The remaining notes are on the crystal's structure and ground state.", "Without spin–orbit coupling, the gap in r²SCAN+rVV10 of a halide of Tl or Pb is typically about 10% too narrow.", "With spin–orbit coupling a gap in r²SCAN+rVV10 is usually too narrow, so it needn't be nearer the real one than the gap without."], "caution": "The crystal's structure or ground state is in some doubt; see the notes after the results.", "values": {"refractive_index_at_long_wavelengths": 2.19, "electronic_permittivity": 4.78, "refractive_index_at_589_nm": 2.34, "refractive_index_at_589_nm_by_polarisation": {"across c": 2.29, "along c": 2.44}, "birefringence_at_long_wavelengths": 0.085, "birefringence_at_589_nm": 0.151, "abbe_number": 7.6, "onset_of_direct_absorption_at_1_per_μm_eV": 2.83, "onset_above_band_gap_eV": 0.23, "onset_of_direct_absorption_at_10_per_μm_eV": 2.93, "direct_absorption_at_589_nm_per_μm": 0, "efficiency_of_an_ideal_solar_cell_0.5_μm_thick_by_direct_absorption_percent": 6.0}, "structure": {"cell": {"a": 7.922, "c": 16.548}, "sites": [["Pb", "6c", 0, 0, 0.146], ["In", "6c", 0, 0, 0.3926], ["Cl", "18f", 0.0528, 0.4185, 0.4088]], "relaxed_in": "r²SCAN+rVV10", "starting_structure": "a calculated one from the Alexandria database"}, "ground_state": {"method": "r²SCAN+rVV10", "program": "dft", "energy_above_hull_meV_per_atom": 62, "magnetic_order": "none"}, "notes_on_the_results": {"notes": ["Every transition is moved up by 0.48 eV, which without the coupling would make the least direct gap 3.26 eV, as in HSE06. The coupling narrows r²SCAN's least direct gap by 0.43 eV, to 2.35 eV, which the shift makes 2.83 eV. It narrows r²SCAN's band gap by 0.42 eV, and the same change turns the 3.01 eV in HSE06 into 2.60 eV.", "Up to 10 eV, the mean ε₂, smoothed by 0.1 eV, has 5 peaks, of which the lowest in energy and the most prominent are 2.0 at 3.0 eV, 4.9 at 4.7 eV, 6.8 at 5.5 eV and 7.0 at 6.2 eV.", "Sunlight (AM1.5G) offers 5.1 mA/cm² above the band gap of 2.60 eV, of which a film 500 nm thick on a mirror, with no reflection at its front, absorbs 2.9 by direct transitions. With only the radiative loss of a perfect absorber with that gap, a film's efficiency would be 6.0%.", "Without the coupling, by the same functional and shift, absorption would reach 1 per μm at 3.26 eV, which is 0.25 eV above its band gap of 3.01 eV; the index at 589 nm would be 2.27; the Abbe number would be 11.4; a film's efficiency would be 2.3%.", "The remaining notes are on the crystal's structure and ground state.", "The crystal's relaxation moved far from the starting structure.", "Another structure of this formula, one from the Materials Project in space group Cmcm, lies 14 meV per atom below the crystal."]}, "run_times": {"this_property": ["r²SCAN single point, 2 runs (10 atoms): 10 s (50 k-points) and 14 s (162 k-points) on 4 vCPUs (Intel Xeon).", "r²SCAN single point with band energies, 3 runs (10 atoms, 50 k-points): from 10 s (bands at 15 k-points) to 18 s (bands at 22 k-points) on 4 vCPUs (Intel Xeon), summing to 44 s.", "HSE06 single point with band energies (10 atoms, 50 k-points, bands at 3 k-points): 36 s on 16 vCPUs (Intel Xeon).", "r²SCAN+SOC single point with band energies (10 atoms, 50 k-points, with a search for the band edges over many further k-points): 12 s on 16 vCPUs (Intel Xeon).", "r²SCAN+SOC single point with independent-particle optics (10 atoms, 4×4×4 k-mesh, 12×12×12 k-mesh for the optics, 202 bands): 6.8 min on 16 vCPUs (Intel Xeon).", "r²SCAN single point with independent-particle optics (10 atoms, 4×4×4 k-mesh, 12×12×12 k-mesh for the optics, 101 bands): 50 s on 16 vCPUs (Intel Xeon).", "r²SCAN single point with independent-particle optics (10 atoms, 4×4×4 k-mesh, 101 bands, k·p interpolation between the k-points): 62 s on 4 vCPUs (Intel Xeon).", "Together these used 2.4 vCPU-hours."]}}